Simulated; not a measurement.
{"formula": "Sc8Ag2In", "space_group": "C2/m", "property": "relaxed structure and formation energy", "method": {"name": "r²SCAN", "program": "dft", "known_error": "On alloys and other crystals with few anions or none in our tests, it missed measured formation enthalpies by 0.05 eV per atom and volumes by 1.5% on average. Its competing phases and elements may have used any of our builds. Put on one zero, their energies agreed within 0.13 meV per atom in nine of ten, but about one magnetic run in fifty ended in another state."}, "notes": ["The hull is built from a list of measured and predicted phases of these elements, in the same method. Most of those were relaxed by a learned potential and then loosely by DFT, which in a few left the potential's cell as it was.", "In our tests the cohesive energies of 22 transition metals missed by 0.4 eV per atom on average, and a compound carries its elements' errors in proportion.", "The states at the Fermi level are averaged over about 0.1 eV.", "A label such as Sc1 counts that element's sites, in the structure's order.", "The formation energy is relative to hcp Sc (ferromagnetic in r²SCAN, unlike the real metal; the moments lower that metal by about 40 meV per Sc atom), fcc Ag and tetragonal In.", "Our list of phases has no other structure of this formula, so none was compared."], "caution": "Some of these results are doubtful; see the notes after them.", "structure": {"cell": {"a": 15.74, "b": 4.728, "c": 7.425, "beta": 115.07}, "sites": [["Sc", "4i", 0.0979, 0, 0.467], ["Sc", "4i", 0.1832, 0, 0.9589], ["Sc", "4i", 0.3309, 0, 0.754], ["Sc", "4i", 0.4539, 0, 0.2549], ["Ag", "4i", 0.3038, 0, 0.3551], ["In", "2a", 0, 0, 0]], "relaxed_in": "r²SCAN", "before_relaxation": {"source": "a calculated one from the Alexandria database", "space_group": "C2/m", "cell": {"a": 15.402, "b": 4.759, "c": 7.577, "beta": 115.96}, "sites": [["Sc", "4i", 0.1002, 0, 0.4639], ["Sc", "4i", 0.1861, 0, 0.9579], ["Sc", "4i", 0.3456, 0, 0.7856], ["Sc", "4i", 0.4439, 0, 0.2665], ["Ag", "4i", 0.2903, 0, 0.3718], ["In", "2a", 0, 0, 0]]}}, "values": {"formation_energy_eV_per_atom": -0.187, "energy_above_hull_meV_per_atom": 58, "cohesive_energy_eV_per_atom": 3.86, "band_gap_eV": 0.0, "states_at_fermi_level_per_eV_per_atom": 0.75, "unenhanced_sommerfeld_coefficient_mJ_per_K2_per_mol_of_atoms": 1.77, "density_g_per_cm3": 4.58, "volume_Å3_per_atom": 22.75, "magnetic_order": "antiferromagnetic", "kind_of_order_is_decided_in_this_method": false, "net_moment_μB_per_formula_unit": 0.0, "dimensions_of_bonding": 3, "is_polar": false, "nearest_neighbours_Å": {"Sc–Ag": 2.74, "Sc–In": 3.03}, "neighbours": {"Sc1": "3 Ag (2 at 2.83 and 1 at 3.67 Å), 1 In at 3.14 Å and 9 Sc at 3.19 to 3.46 Å", "Sc2": "3 Ag (1 at 2.74 and 2 at 3.39 Å), 1 In at 3.03 Å and 8 Sc at 3.05 to 3.31 Å", "Sc3": "3 Ag (1 at 2.81 and 2 at 3.05 Å), 8 Sc at 3.25 to 3.42 Å and 2 In at 3.45 Å", "Sc4": "1 Ag at 2.76 Å, 9 Sc at 3.14 to 3.46 Å and 2 In at 3.30 Å", "Ag": "11 Sc at 2.74 to 3.68 Å", "In": "12 Sc at 3.03 to 3.45 Å [cuboctahedron]"}, "lowest_mixture_of_other_formulas": [{"formula": "Sc2Ag", "space_group": "Fd-3m", "share_of_atoms": 0.545, "formation_energy_eV_per_atom": -0.195, "structure_is_from": "Alexandria"}, {"formula": "Sc3In", "space_group": "P6_3/mmc", "share_of_atoms": 0.364, "formation_energy_eV_per_atom": -0.382, "structure_is_from": "the Materials Project"}, {"formula": "Sc", "share_of_atoms": 0.091}], "energy_above_that_mixture_meV_per_atom": 58}, "notes_on_the_results": {"notes": ["DFT reaches this structure both by itself and after a learned potential has taken the relaxation's first steps. No distortion of lower symmetry was looked for, except any that an order of spins or orbitals brings, so the crystal may be unstable against one.", "The magnetic order is undecided, since the lowest states are too close to rank with confidence. DFT often gives a metal weak moments that the real one lacks, so this one's may not be real."]}, "run_times": {"relaxation_and_ground_state": ["The learned potential PET-MAD, first guess at the structure, which DFT may not use (11 atoms): 28 s on 4 vCPUs (AMD EPYC).", "r²SCAN single point, 3 runs (11 atoms): from 19 s (192 k-points, light settings) to 30 s (45 k-points, spin-polarised) on 4 vCPUs (AMD EPYC), summing to 78 s.", "r²SCAN single point, 29 runs (spin-polarised): from 16 s (11 atoms, 192 k-points, light settings) to 4.0 min (22 atoms, 96 k-points, light settings) on 16 vCPUs (AMD EPYC), summing to 37 min.", "r²SCAN relaxation, 3 runs (11 atoms, spin-polarised): from 20 s (160 k-points, 2 steps) to 55 s (200 k-points, 8 steps) on 16 vCPUs (AMD EPYC), summing to 98 s.", "r²SCAN single point with band energies (22 atoms, 192 k-points, bands at 145 k-points, spin-polarised): 2.0 min on 16 vCPUs (AMD EPYC).", "Together these used 11 vCPU-hours."]}}